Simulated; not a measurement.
{"formula": "ZnIn2GeN4", "space_group": "I-42m", "property": "piezoelectric response", "method": {"name": "r²SCAN, from the Berry phases and stresses of strained cells, the Born charges and the vibrations at Γ, at 0 K", "program": "dft", "known_error": "In our tests of r²SCAN on three crystals like wurtzite, d₃₃ was 2 to 20% from the measured one, and a soft crystal's coefficients, or those whose electrons' and atoms' parts largely cancel, can be much further off."}, "notes": ["The coefficients are the independent ones of one domain, in Voigt's notation, with x along a and y in the plane of a and b. e is for a held strain, and d for a free crystal. Both change sign in the inverted crystal."], "values": {"largest_longitudinal_e_C_per_m2": 0.63, "largest_longitudinal_d_pC_per_N": 3.1, "largest_shear_d_pC_per_N": 6.2, "size_of_hydrostatic_d_pC_per_N": 0.0, "largest_longitudinal_g_mV_m_per_N": 27.2, "largest_thickness_coupling_k2_percent": 1.2, "largest_shear_thickness_coupling_k2_percent": 3.4, "largest_clamped_film_e31f_C_per_m2": 0.64, "largest_harvesting_figure_GPa": 3.7, "e_C_per_m2": {"e14": -0.64, "e36": -0.37}, "d_pC_per_N": {"d14": -6.2, "d36": -3.6}, "elastic_constants_GPa": {"C11": 214, "C12": 126, "C13": 133, "C33": 215, "C44": 104, "C66": 101}}, "structure": {"cell": {"a": 4.774, "c": 9.396}, "sites": [["Zn", "2a", 0, 0, 0], ["In", "4d", 0, 0.5, 0.25], ["Ge", "2b", 0, 0, 0.5], ["N", "8i", 0.2318, 0.2318, 0.3896]], "relaxed_in": "r²SCAN", "starting_structure": "a calculated one from the Alexandria database"}, "ground_state": {"method": "r²SCAN", "program": "dft", "energy_above_hull_meV_per_atom": 47, "magnetic_order": "none"}, "notes_on_the_results": {"notes": ["The longitudinal e is largest in size along (x, y, z) = (0.58, 0.58, 0.58), at −0.63 C/m². Of that, +1.00 comes from the electrons with the atoms held, and −1.63 from the atoms' shifts.", "A plate's most nearly longitudinal thickness vibration has a coupling k² of up to 1.2%, with the plate's normal along (x, y, z) = (0.58, 0.58, 0.57). Along it, the static permittivity with the cell held is 12.4, and the stiffness against stretching is 296 GPa. A shear thickness vibration's k² is up to 3.4%, with the normal along the lattice's [110]. Its motion is along (x, y, z) = (0.00, 0.00, 1.00), with an e of 0.64 C/m² in size and a stiffness at zero field of 104 GPa. The static permittivity along that normal is 12.6.", "In a film that its substrate holds in the plane, the transverse coefficient e₃₁,f, which is the charge on its faces for a stretch in the plane, is up to 0.64 C/m² in size, with the film's normal along a. With that normal, e₃₁,f is −0.64 C/m² for a stretch along (x, y, z) = (0.00, 0.71, 0.71), against +0.64 for one across that. Of the −0.64, +0.85 comes from the electrons with the atoms held, and −1.49 from the atoms' shifts. The harvesting figure e₃₁,f²/ε is up to 3.7 GPa, with the normal along a, where the film's relative permittivity is 12.6.", "In size, the largest longitudinal d is 3.1 pC/N, along (x, y, z) = (0.58, 0.58, 0.58). The largest voltage coefficient g of a plate with electrodes on its faces, which is d over the free crystal's permittivity, both along its normal, is 27.2 mV m/N, along (x, y, z) = (0.57, 0.57, 0.59). The largest shear coefficient of any cut is 6.2 pC/N in size, with the field along a, and the shear in the plane normal to the field. The crystal isn't polar, so an equal pressure on all sides gives no polarisation.", "The remaining notes are on the crystal's structure and ground state.", "At its size, the gap in r²SCAN is typically 20 to 40% too narrow, by our tests, and can be under half the real one."]}, "run_times": {"this_property": ["r²SCAN DFPT Γ-point phonons, permittivity and Born charges with their ground state (8 atoms, 400 k-points, further k-points of its own for the field's response): 23 s on 16 vCPUs (AMD EPYC).", "r²SCAN single point with Berry-phase polarisation, 5 runs (8 atoms, 10×10×10 k-mesh): 50 s to 2.8 min each on 4 vCPUs (Intel Xeon), summing to 8.7 min.", "Together these used 41 vCPU-minutes."]}}